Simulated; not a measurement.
{"formula": "HfCu2Ag", "space_group": "Fm-3m", "property": "plasma frequency and Fermi velocity", "method": {"name": "r²SCAN", "program": "The DFT code and BoltzTraP2 26.3.1", "known_error": "In our tests on 28 metals, its plasma frequencies missed the measured ones by 13% in the median and were mostly too high, most of all in the magnets Fe and FeSn, at 1.7 and 2.6 times the measured."}, "notes": ["BoltzTraP2 interpolated the bands from 752 irreducible k-points. The sums over the Fermi surface are at 300 K, without spin–orbit coupling. The plasma frequency is Drude's, unscreened. All electrons are taken to have one mean free path λ, which isn't calculated. Correlations that make electrons heavier are left out."], "values": {"plasma_frequency_eV": 5.18, "rms_fermi_velocity_1e5_m_per_s": 5.4, "resistivity_times_mean_free_path_1e-16_ohm_m2": 10.5}, "structure": {"cell": {"a": 6.232}, "sites": [["Hf", "4a", 0, 0, 0], ["Cu", "8c", 0.25, 0.25, 0.25], ["Ag", "4b", 0.5, 0.5, 0.5]], "relaxed_in": "r²SCAN", "starting_structure": "a calculated one from the Alexandria database"}, "ground_state": {"method": "r²SCAN", "program": "dft", "energy_above_hull_meV_per_atom": 104, "magnetic_order": "none"}, "notes_on_the_results": {"notes": ["On their own k-mesh, these sums have 0.53 states per eV and atom at the Fermi level."]}, "run_times": {"this_property": ["r²SCAN single point with band energies, 7 runs (4 atoms, 9×9×9 k-mesh): from 6 s (bands at 56 k-points) to 15 s (bands at 752 k-points) on 4 vCPUs, summing to 70 s.", "BoltzTraP2, band interpolation and Boltzmann transport, 4 runs (4 atoms, 4 bands): from 10 s (56 irreducible k-points) to 19 s (752 irreducible k-points) on 4 vCPUs (AMD EPYC), summing to 51 s.", "Together these used 8.1 vCPU-minutes."]}}